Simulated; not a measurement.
{"material": "amorphous Si₅₄Ca₂₇La₁₉ oxide", "family": "silicate glasses and oxynitrides", "design": {"base": "Si", "second": "Ca", "second_percent": 27, "third": "La", "third_percent": 19, "fourth": null, "fourth_percent": 0, "nitrogen": 0}, "nominal_atomic_percent": {"Ca": 10.25, "La": 7.21, "O": 62.05, "Si": 20.49}, "method": "One cell of this glass, which learned potentials quenched from the melt and DFT then relaxed. One cell's values scatter about the glass's. Springs kept the hot anions from pairing. So fast a quench leaves more disorder than a real glass has, and the composition may really crystallise or unmix. VASP then calculated the cells in r²SCAN+rVV10 at one k-point, without spin. A cell counts as relaxed if no force is over 0.15 eV/Å. A learned potential proposes how the ions follow a strain or a field, and directions in which it slides are pinned. That can leave one cell's modulus a fifth too high. The moduli are Voigt's averages, an upper bound. Neighbours are counted within 1.32 times the cation's usual distance to its three nearest anions, and their means are over the cations. The mean bond length averages each kind of bond's median. The formation energy is from the elements' crystals and molecules, whose runs had their own cutoff and k-meshes, with no correction. The electrons' responses are plain r²SCAN's. The spectrum is of independent electrons on a finer mesh, with the empty bands raised by HSE06's shift. Tauc's line is fitted where α is 30,000 to 200,000 per cm, and no gap is given where it ends well below the cells' lowest transitions. The index is at 633 nm, from ε∞ in a finite field, with that spectrum's dispersion.", "check_against_measurements": {"summary": "Against measurements on dense films and bulk glasses of oxides and oxynitrides, this method's mean error, and its root-mean-square error in a change, were: density 1% low and 5% (45 cases); Young's modulus 18% low and 21% (29 cases); index 1% high and 3% (34 cases); dielectric constant κ 3% low and 37% (76 cases); Tauc gap 13% low and 23% (31 cases, and 1 with no value). Over amorphous materials of all sorts, they were 1% high and 2% for 50 bond lengths, and 1% high and 13% for 53 coordination numbers. No formation energy or thermal conductivity was compared.", "properties": {"density": {"bar": "met", "least_change_taken_as_resolved": "12%"}, "Young's modulus": {"bar": "missed, with an error in a change of 21% (23% among films), against a bar of 11% and 64% for predicting no change", "least_change_taken_as_resolved": "26%"}, "refractive index": {"bar": "missed, with an error in a change of 4.1% among films, against a bar of 3.5% and 19% for predicting no change", "least_change_taken_as_resolved": "7%"}, "dielectric constant κ": {"bar": "missed, with an error in a change of 37% (45% among films), against a bar of 15% and 90% for predicting no change", "least_change_taken_as_resolved": "45%"}, "Tauc gap": {"bar": "missed, with an error in a change of 23%, against a bar of 9% and 39% for predicting no change", "least_change_taken_as_resolved": "26%"}, "mean bond length": {"bar": "missed, with an error in a change of 2.7% among films, against a bar of 2% and 22% for predicting no change", "least_change_taken_as_resolved": "4%"}, "mean coordination number": {"bar": "missed, with an error in a change of 13% (15% among films), against a bar of 10% and 69% for predicting no change", "least_change_taken_as_resolved": "17%"}}}, "atoms_in_the_cell": {"Ca": 10, "La": 8, "O": 62, "Si": 20}, "density_g_per_cm3": 3.65, "youngs_modulus_gpa": 72.455, "mean_coordination": 5.368, "mean_bond_length_angstrom": 2.154, "formation_energy_ev_per_atom": -3.296, "bulk_modulus_gpa": 69.184, "shear_modulus_gpa": 27.332, "failures": [], "structure_from_the_learned_potential": {"cubic_cell_side_angstrom": 11.202, "positions_angstrom": {"Ca": [[9.846, 6.118, 2.879], [9.549, 5.555, 6.125], [10.638, 1.877, 2.8], [1.982, 3.891, 4.122], [0.676, 10.407, 7.462], [10.547, 9.384, 4.283], [6.838, 6.812, 7.615], [7.757, 1.792, 0.431], [5.7, 10.067, 9.628], [5.177, 0.829, 5.6]], "La": [[8.146, 9.178, 1.417], [10.729, 7.026, 9.263], [0.454, 2.0, 9.72], [2.87, 5.106, 0.834], [3.803, 4.424, 8.541], [4.202, 6.556, 5.5], [8.773, 1.039, 7.036], [4.889, 10.418, 2.28]], "O": [[2.504, 4.92, 6.284], [2.71, 5.901, 3.424], [7.685, 4.078, 10.354], [3.376, 2.956, 10.795], [9.358, 8.802, 10.263], [5.662, 2.373, 9.771], [9.327, 11.053, 3.148], [4.769, 6.195, 0.166], [0.182, 3.822, 5.919], [0.157, 5.787, 7.455], [7.193, 2.994, 7.885], [1.538, 7.324, 1.684], [6.522, 6.833, 5.149], [1.29, 10.059, 5.326], [5.563, 2.643, 1.125], [7.319, 0.682, 4.893], [8.604, 4.645, 4.225], [8.508, 5.276, 8.158], [9.816, 10.072, 6.354], [7.057, 0.151, 2.128], [9.191, 7.611, 7.26], [2.725, 8.416, 3.826], [0.933, 1.06, 1.277], [8.036, 9.807, 8.25], [2.519, 10.93, 3.115], [3.27, 8.977, 9.648], [4.748, 0.436, 0.008], [4.622, 2.464, 7.278], [5.888, 8.74, 0.574], [7.851, 10.876, 10.663], [0.478, 9.752, 2.103], [9.535, 2.839, 8.802], [8.22, 2.276, 2.886], [5.983, 7.733, 9.428], [1.528, 3.6, 8.288], [10.162, 7.819, 1.392], [9.704, 5.347, 0.288], [4.096, 10.244, 4.978], [7.41, 9.048, 5.898], [9.985, 2.681, 0.522], [6.272, 0.534, 7.858], [6.079, 3.701, 3.531], [4.819, 1.382, 3.382], [1.138, 8.358, 8.291], [1.076, 1.902, 4.46], [10.021, 0.034, 9.088], [2.615, 10.218, 0.704], [3.587, 3.602, 2.544], [6.425, 8.893, 3.335], [2.534, 6.381, 9.329], [0.009, 4.272, 2.299], [3.536, 7.872, 7.215], [9.773, 1.928, 5.176], [5.166, 5.481, 7.234], [8.72, 7.879, 3.873], [0.329, 7.149, 4.048], [7.387, 6.621, 0.2], [0.854, 8.763, 10.852], [0.812, 4.288, 10.96], [0.212, 1.396, 7.107], [7.791, 4.542, 1.764], [1.611, 11.077, 9.545]], "Si": [[5.869, 7.299, 10.966], [7.943, 0.671, 3.426], [8.679, 9.087, 6.911], [5.862, 2.044, 8.184], [8.289, 3.837, 8.801], [2.666, 7.802, 8.549], [1.123, 4.571, 7.073], [1.764, 7.184, 3.341], [8.07, 5.164, 0.308], [4.968, 2.807, 2.681], [1.601, 10.943, 1.782], [7.677, 3.813, 3.247], [8.916, 10.201, 9.625], [2.089, 9.823, 10.391], [0.081, 2.151, 5.69], [10.764, 4.086, 0.74], [7.231, 8.13, 4.512], [2.618, 9.954, 4.483], [4.665, 2.029, 11.047], [0.409, 8.404, 1.171]]}}, "structure_relaxed_by_dft": {"cubic_cell_side_angstrom": 11.173, "positions_angstrom": {"Ca": [[9.814, 6.106, 2.881], [9.52, 5.556, 6.111], [10.6, 1.866, 2.779], [1.923, 3.893, 4.078], [0.667, 10.385, 7.446], [10.519, 9.365, 4.274], [6.82, 6.788, 7.587], [7.736, 1.782, 0.435], [5.689, 10.04, 9.597], [5.168, 0.816, 5.598]], "La": [[8.123, 9.15, 1.412], [10.696, 6.978, 9.243], [0.457, 1.991, 9.695], [2.857, 5.092, 0.835], [3.791, 4.419, 8.528], [4.2, 6.511, 5.472], [8.742, 1.04, 7.016], [4.864, 10.372, 2.269]], "O": [[2.503, 4.903, 6.237], [2.716, 5.884, 3.393], [7.655, 4.07, 10.342], [3.378, 2.967, 10.762], [9.339, 8.761, 10.226], [5.679, 2.368, 9.762], [9.306, 11.021, 3.128], [4.762, 6.159, 0.14], [0.175, 3.81, 5.885], [0.162, 5.779, 7.413], [7.17, 3.014, 7.86], [1.538, 7.313, 1.665], [6.519, 6.8, 5.126], [1.283, 10.021, 5.324], [5.556, 2.637, 1.139], [7.301, 0.672, 4.888], [8.593, 4.629, 4.23], [8.513, 5.286, 8.176], [9.784, 10.056, 6.327], [7.032, 0.145, 2.118], [9.16, 7.596, 7.231], [2.73, 8.398, 3.808], [0.938, 1.069, 1.262], [8.012, 9.793, 8.228], [2.514, 10.91, 3.121], [3.273, 8.942, 9.624], [4.727, 0.435, 0.003], [4.587, 2.444, 7.29], [5.854, 8.723, 0.557], [7.844, 10.847, 10.647], [0.478, 9.734, 2.108], [9.509, 2.829, 8.789], [8.19, 2.27, 2.873], [5.969, 7.715, 9.384], [1.526, 3.589, 8.255], [10.129, 7.798, 1.394], [9.676, 5.341, 0.303], [4.092, 10.206, 4.988], [7.37, 9.033, 5.876], [9.954, 2.679, 0.532], [6.282, 0.541, 7.842], [6.059, 3.683, 3.552], [4.811, 1.36, 3.388], [1.129, 8.342, 8.273], [1.066, 1.881, 4.429], [10.018, 0.026, 9.066], [2.621, 10.187, 0.711], [3.562, 3.576, 2.547], [6.405, 8.858, 3.307], [2.499, 6.357, 9.327], [0.022, 4.268, 2.303], [3.535, 7.817, 7.2], [9.732, 1.925, 5.146], [5.172, 5.439, 7.21], [8.709, 7.871, 3.865], [0.334, 7.129, 4.032], [7.371, 6.623, 0.202], [0.843, 8.77, 10.819], [0.804, 4.294, 10.923], [0.205, 1.393, 7.083], [7.756, 4.553, 1.783], [1.651, 11.066, 9.506]], "Si": [[5.851, 7.282, 10.924], [7.917, 0.667, 3.415], [8.644, 9.07, 6.884], [5.854, 2.047, 8.171], [8.27, 3.836, 8.793], [2.652, 7.771, 8.531], [1.123, 4.556, 7.033], [1.767, 7.168, 3.321], [8.039, 5.16, 0.322], [4.949, 2.79, 2.694], [1.605, 10.923, 1.783], [7.654, 3.803, 3.256], [8.904, 10.171, 9.602], [2.099, 9.803, 10.361], [0.072, 2.138, 5.662], [10.736, 4.082, 0.744], [7.212, 8.109, 4.491], [2.615, 9.929, 4.485], [4.662, 2.031, 11.024], [0.399, 8.394, 1.163]]}}, "run_times": ["melt and quench on the learned potential PET-MAD-S 1.6 (with VASP's single points, to correct its pressure), 6 runs (100 to 103 atoms): 8,041 to 8,543 s each on 4 vCPUs (AMD EPYC).", "r²SCAN+rVV10 relaxation in VASP, 6 runs (100 to 103 atoms): 540 to 758 s each on 16 vCPUs (AMD EPYC, Intel Xeon).", "r²SCAN response to a field in VASP, 4 runs (100 to 103 atoms): 1,873 to 4,536 s each on 16 vCPUs (AMD EPYC, Intel Xeon).", "r²SCAN+rVV10 force constants in VASP, 4 runs (100 to 103 atoms): 910 to 1,222 s each on 16 vCPUs (AMD EPYC, Intel Xeon).", "r²SCAN+rVV10 elastic constants in VASP, 6 runs (100 to 103 atoms): 1,227 to 2,300 s each on 16 vCPUs (AMD EPYC, Intel Xeon).", "HSE06 levels in VASP, 4 runs (100 to 103 atoms): 261 to 547 s each on 16 vCPUs (AMD EPYC, Intel Xeon).", "r²SCAN optical spectrum in VASP, 4 runs (100 to 103 atoms): 1,043 to 1,372 s each on 16 vCPUs (AMD EPYC)."]}